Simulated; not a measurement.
{"series": "Monolayers with O on the site of an anion beside O on the site of an anion across the layer", "what_changes": "the host", "about": "These values are gathered from the members' own records, and the series may have further members that aren't given here. A pair of members is compared in the methods that have both. The methods disagree on it if two put it in opposite orders, each by more than any stated margin, and it's otherwise too close to tell if one is within that margin. Signs are counted likewise. A percentage is null where the mean size is within the margin. Agreement between methods doesn't show that they're right.", "quantities": [{"quantity": "the neutral defect's formation energy, with every element from its own phase, in eV", "methods_and_checks": ["Plane-wave DFT, of single defects or pairs in free-standing monolayers, in cells of 72 to 252 sites at Γ, with no spin–orbit coupling. Each charge's lowest shape and spin was searched for, and charged cells are corrected to a lone defect. HSE06, r²SCAN+rVV10 and rev-vdW-DF2 are relaxed on their own lattices. The screened hybrid, whose exact exchange follows the sheet's screening, is a single point on HSE06's structure. X_Y is X on a site of Y, v a vacancy, ad an adatom and i an interstitial. The levels missed their lab check, by about 15% of the gap against 12 that were measured on substrates, and ordered those no better than chance. HSE06's type of doping was right in 24 of 26 cases. No formation energy was checked against a measurement."], "members": [{"member": "O_S–O_S(across) in MoS₂", "HSE06": -2.19, "r²SCAN+rVV10": -2.84, "rev-vdW-DF2": -2.85}, {"member": "O_Se–O_Se(across) in WSe₂", "HSE06": -2.97, "r²SCAN+rVV10": -3.75, "rev-vdW-DF2": -3.86}, {"member": "O_Se–O_Se(across) in MoSe₂", "HSE06": -2.53, "r²SCAN+rVV10": -3.3, "rev-vdW-DF2": -3.45}, {"member": "O_Te–O_Te(across) in MoTe₂", "HSE06": -3.24, "r²SCAN+rVV10": -4.09, "rev-vdW-DF2": -4.22}, {"member": "O_S–O_S(across) in HfS₂", "HSE06": -4.7, "r²SCAN+rVV10": -5.13, "rev-vdW-DF2": -5.18}, {"member": "O_Se–O_Se(across) in PtSe₂", "note": "The defect overlaps its images, so this value depends on the cell's size. In r²SCAN+rVV10 it moves by +0.12 eV from Γ to the zone's boundary.", "HSE06": 1.43, "r²SCAN+rVV10": 0.52, "rev-vdW-DF2": 0.26}, {"member": "O_S–O_S(across) in SnS₂", "HSE06": -2.62, "r²SCAN+rVV10": -3.14, "rev-vdW-DF2": -3.08}], "agreement": {"margin": 0.1, "all methods": {"on_each_member's_sign": {"agree": 7, "disagree": 0}, "on_each_pair's_order": {"agree": 20, "disagree": 0, "too_close_to_tell": 1}}, "r²SCAN+rVV10 against HSE06": {"on_each_member's_sign": {"agree": 7, "disagree": 0}, "on_each_pair's_order": {"agree": 20, "disagree": 0, "too_close_to_tell": 1}, "mean_difference": -0.701, "mean_absolute_difference_as_percent_of_the_mean_size": 24.9, "mean_absolute_difference_in_changes_between_members_as_percent_of_their_mean_size": 10.7}, "rev-vdW-DF2 against HSE06": {"on_each_member's_sign": {"agree": 7, "disagree": 0}, "on_each_pair's_order": {"agree": 20, "disagree": 0, "too_close_to_tell": 1}, "mean_difference": -0.794, "mean_absolute_difference_as_percent_of_the_mean_size": 28.3, "mean_absolute_difference_in_changes_between_members_as_percent_of_their_mean_size": 16.2}}}, {"quantity": "the (0/-1) level, in eV above the middle of each method's own gap", "methods_and_checks": ["Plane-wave DFT, of single defects or pairs in free-standing monolayers, in cells of 72 to 252 sites at Γ, with no spin–orbit coupling. Each charge's lowest shape and spin was searched for, and charged cells are corrected to a lone defect. HSE06, r²SCAN+rVV10 and rev-vdW-DF2 are relaxed on their own lattices. The screened hybrid, whose exact exchange follows the sheet's screening, is a single point on HSE06's structure. X_Y is X on a site of Y, v a vacancy, ad an adatom and i an interstitial. The levels missed their lab check, by about 15% of the gap against 12 that were measured on substrates, and ordered those no better than chance. HSE06's type of doping was right in 24 of 26 cases. No formation energy was checked against a measurement."], "members": [{"member": "O_S–O_S(across) in MoS₂", "note": "No such level was found in or near the gap."}, {"member": "O_Se–O_Se(across) in WSe₂", "note": "No such level was found in or near the gap."}, {"member": "O_Se–O_Se(across) in MoSe₂", "note": "HSE06's gap is 1.98 eV. In HSE06 and the screened hybrid the perfect sheet's own level for trapped electrons is deeper than this one or within 0.2 eV of it, so in this step the defect holds them little better, if at all.", "HSE06": 1.11, "screened hybrid": 1.16}, {"member": "O_Te–O_Te(across) in MoTe₂", "note": "HSE06's gap is 1.57 eV.", "HSE06": 0.59, "screened hybrid": 0.69, "r²SCAN+rVV10": 0.66}, {"member": "O_S–O_S(across) in HfS₂", "note": "No such level was found in or near the gap."}, {"member": "O_Se–O_Se(across) in PtSe₂", "note": "HSE06's gap is 1.98 eV. At the charge -1, r²SCAN+rVV10 has another shape or spin than HSE06, and rev-vdW-DF2 starts from that.", "HSE06": 1.11, "screened hybrid": 1.14, "r²SCAN+rVV10": 1.06, "rev-vdW-DF2": 0.97}, {"member": "O_S–O_S(across) in SnS₂", "note": "No such level was found in or near the gap."}], "agreement": {"margin": 0.1, "all methods": {"on_each_member's_sign": {"agree": 3, "disagree": 0}, "on_each_pair's_order": {"agree": 2, "disagree": 0, "too_close_to_tell": 1}}, "screened hybrid against HSE06": {"on_each_member's_sign": {"agree": 3, "disagree": 0}, "on_each_pair's_order": {"agree": 2, "disagree": 0, "too_close_to_tell": 1}, "mean_difference": 0.06, "mean_absolute_difference_as_percent_of_the_mean_size": 6.4, "mean_absolute_difference_in_changes_between_members_as_percent_of_their_mean_size": 13.5}, "r²SCAN+rVV10 against HSE06": {"on_each_member's_sign": {"agree": 2, "disagree": 0}, "on_each_pair's_order": {"agree": 1, "disagree": 0}, "mean_difference": 0.01, "mean_absolute_difference_as_percent_of_the_mean_size": 7.1, "mean_absolute_difference_in_changes_between_members_as_percent_of_their_mean_size": 23.1}}}]}